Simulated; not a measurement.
{"material": "amorphous SiO₂/largely crystalline HfO₂ with an oxide layer of 50% Gd and 50% Nb", "family": "dipole layers between amorphous silica and largely crystalline hafnia", "design": {"dopant": "Nb", "codopant": "Gd", "share": 50}, "added_cations_1e14_per_cm2": {"Gd": 3.63, "Nb": 3.63}, "method": "Learned potentials made this structure. NEP89 quenched the two films, and PET-MAD relaxed them, and then, with every mass set to 25 u, melted the middle of the stack at 5000 K, held it at 3200 K for 4.5 ps, cooled it to 1400 K in 9 ps and then to 100 K, and relaxed it. r²SCAN in VASP at 420 eV (PAW, Γ point, dipole correction) then relaxed it for up to 12 steps, towards 0.12 eV/Å. Atoms tagged 0 stayed where the potentials put them, and those tagged 2 moved as one body. A threshold shift is the vacuum step of a blank, which is the same stack with a layer of HfO₂, less this stack's. The learned potential is poor for open 4f shells, so it melted Y in place of Gd, and only the DFT relaxation tells the two apart. There Gd is trivalent, with its 4f electrons held in the core, so their levels are left out of the gap. Our DFT code has no PAW file of Eu, Gd or Yb with 4f in the core, so VASP calculated these cells. The undoped ones are our DFT code's.", "check_against_measurements": "This method missed its check: for six elements, differences between mean shifts were 0.32 V off, where 0.25 was allowed and predicting no change gives 0.44. That supports a large change's direction, and not its size. The other quantities are unchecked. Measured with Gd alone, in other stacks: about −0.35 V from a cap of unknown dose, though +0.11 V without the gate's silicon overlayer (Caraveo-Frescas et al., Applied Physics Letters, 2012). No measured shift was compared for Nb.", "limits": "There is no silicon channel, gate metal or fixed charge, and the layer was put at the interface by hand. The potentials have no explicit long-range electrostatics. PET-MAD's energies favour large dipoles more than r²SCAN's do, so it probably exaggerates differences between layers. The slab's free faces can set its gap. The melt's height is fixed by an assumed volume for each oxide, which the added thickness mostly repeats.", "note": "This is one small glass. Its step scatters from glass to glass by 0.6 to 1.2 V, depending on the layer, so only the mean of many is a prediction. A state's shares are of its weight inside VASP's PAW spheres, and another division would give other shares.", "zero_of_the_shifts": "The blank only adds HfO₂ to HfO₂, which should shift nothing, yet its vacuum step lies 0.26 ± 0.05 V from that of the stack with no layer, for an unknown cause. So the zero of these shifts is unsure by about that much, and those from the blank were mostly more negative than the measured ones. This layer's mean shift is negative from the blank and positive from the stack with no layer, so the calculation doesn't show which way it moves a threshold.", "threshold_shift_of_all_cells_V": {"mean": -0.213, "standard_error": 0.074, "cells": 127, "mean_from_the_stack_with_no_layer": 0.05}, "r2SCAN": {"vacuum_step_hafnia_less_silica_eV": -0.696, "slab_gap_eV": 3.456, "highest_filled_state_shares": {"Si": 0.0, "O": 0.94, "Hf": 0.05, "Nb": 0.01, "Gd": 0.0}, "lowest_empty_state_shares": {"Si": 0.0, "O": 0.15, "Hf": 0.07, "Nb": 0.77, "Gd": 0.02}, "threshold_shift_V": -1.221, "largest_force_left_eV_per_angstrom": 0.165, "dopants": {"Gd": {"effective_coordination_number": 5.69, "oxygen_bond_angstrom": 2.296, "share_of_its_oxygens_on_Si": 0.25, "share_of_its_oxygens_on_Hf": 0.55}, "Nb": {"effective_coordination_number": 4.96, "oxygen_bond_angstrom": 1.948, "share_of_its_oxygens_on_Si": 0.1, "share_of_its_oxygens_on_Hf": 0.6}}, "Si_O_Si_bridges": 45, "oxygens_on_one_Si": 6, "O_O_bonds": 0}, "structure_from_the_learned_potentials": {"cell_angstrom": [10.5, 10.5, 29.0], "elements": "Si Si O O Si O Si O O O O O Si O O O Si O O O O Si O O Si O O O O O Si O O O O O O Si O O Si O O O Si O O O O O O Si O Si O O O Si O Si Si O Si Si Si Si Si O Si O Si O O O O Hf O Hf O O Hf O O Hf Hf Hf O Hf Hf O Hf O O O O O O O O Hf Hf O O O Hf Hf O Hf O O O O O Hf O O Hf Hf O O O Hf O O O O O Hf O O O Hf Hf O O O O Hf Hf Hf O O O O O O Nb O Gd O Nb O O O O O O Gd Gd Gd O O O O Nb Nb O O", "tags": "111011001010100101001111001110011000111011100111001000000111101000000110222122221111121121111222212122212212221121122211112111211122212211212121111111111111111111111111", "positions_angstrom": [[7.16, 10.344, 12.532], [10.5, 7.015, 11.302], [9.641, 7.35, 9.924], [8.092, 8.083, 7.57], [0.15, 2.656, 8.866], [9.888, 7.841, 12.563], [3.524, 4.917, 7.595], [3.116, 3.634, 6.651], [3.334, 0.667, 10.758], [4.098, 6.416, 5.104], [5.747, 4.654, 9.948], [0.769, 2.7, 5.674], [3.154, 1.911, 11.877], [2.774, 8.664, 6.074], [2.64, 6.227, 7.236], [7.621, 1.915, 9.559], [5.498, 5.743, 5.736], [10.481, 3.977, 9.801], [1.29, 6.825, 5.148], [4.812, 10.078, 5.668], [5.259, 9.55, 9.985], [2.91, 6.876, 12.042], [1.598, 7.343, 11.143], [3.6, 5.515, 11.524], [6.309, 0.128, 5.862], [5.06, 5.32, 7.242], [6.182, 2.47, 14.859], [2.308, 6.805, 13.557], [3.301, 4.56, 9.13], [6.863, 2.955, 7.305], [2.055, 2.389, 6.631], [5.113, 1.603, 9.045], [3.817, 1.786, 13.389], [10.346, 6.828, 7.489], [1.585, 2.335, 8.189], [8.13, 5.674, 8.583], [4.059, 3.058, 11.181], [8.783, 1.59, 10.637], [8.301, 0.322, 11.498], [6.619, 6.899, 5.68], [9.516, 4.319, 11.065], [10.12, 1.378, 9.733], [4.165, 7.925, 11.761], [3.594, 10.123, 8.103], [2.75, 7.057, 5.843], [7.738, 9.937, 13.956], [6.372, 7.095, 10.226], [6.646, 8.822, 12.073], [6.418, 1.572, 5.103], [9.166, 7.465, 5.248], [8.066, 5.074, 10.996], [3.431, 10.082, 6.496], [10.021, 4.987, 5.737], [7.791, 7.989, 5.962], [2.642, 0.963, 6.132], [6.151, 4.342, 5.128], [6.517, 0.387, 7.447], [5.214, 1.402, 14.136], [1.632, 2.239, 12.229], [4.269, 0.264, 9.472], [4.203, 4.457, 10.463], [9.66, 3.036, 7.658], [7.038, 5.625, 9.875], [9.029, 7.041, 8.409], [10.364, 6.546, 5.878], [6.956, 3.012, 5.672], [6.589, 1.735, 8.332], [8.534, 3.008, 5.275], [9.867, 3.431, 6.083], [10.393, 5.443, 11.834], [5.532, 8.299, 10.958], [7.341, 9.453, 5.409], [6.12, 7.327, 23.891], [8.513, 9.076, 21.884], [3.313, 0.326, 23.839], [6.012, 4.206, 18.76], [5.791, 2.076, 22.08], [9.93, 0.323, 22.369], [6.12, 0.327, 23.892], [3.263, 9.077, 21.882], [0.721, 7.421, 17.928], [6.51, 2.211, 18.333], [1.969, 3.864, 19.589], [3.03, 2.038, 19.632], [2.071, 5.605, 15.536], [7.264, 9.076, 23.469], [1.952, 7.354, 19.586], [8.298, 2.245, 19.75], [4.678, 7.326, 22.365], [0.019, 0.055, 16.652], [3.1, 9.146, 19.703], [0.926, 4.055, 15.522], [2.224, 1.334, 15.619], [5.791, 5.576, 22.079], [3.262, 2.077, 21.882], [0.871, 0.323, 23.895], [3.262, 5.58, 21.882], [9.567, 1.719, 18.233], [8.561, 3.827, 23.843], [8.673, 5.441, 19.754], [2.016, 5.573, 23.47], [6.12, 3.827, 23.893], [0.541, 9.075, 22.082], [1.55, 1.867, 18.178], [7.265, 5.576, 23.47], [2.016, 2.074, 23.469], [1.941, 9.488, 17.936], [7.265, 2.075, 23.47], [0.87, 3.824, 23.897], [3.311, 3.826, 23.838], [4.05, 1.293, 17.982], [6.954, 6.097, 18.927], [8.512, 2.077, 21.885], [5.535, 7.429, 18.334], [1.903, 0.308, 20.073], [3.312, 7.327, 23.841], [9.928, 7.324, 22.37], [4.679, 3.827, 22.365], [2.07, 5.659, 17.57], [9.795, 3.751, 20.23], [6.923, 8.861, 18.631], [3.021, 5.527, 19.596], [0.54, 5.574, 22.083], [4.529, 0.253, 20.221], [4.831, 0.33, 15.322], [9.273, 7.326, 20.338], [0.54, 2.074, 22.085], [5.825, 0.259, 18.581], [4.457, 3.725, 20.077], [7.206, 3.901, 20.31], [0.872, 7.324, 23.894], [2.017, 9.073, 23.469], [9.928, 3.824, 22.37], [7.284, 0.437, 19.973], [8.561, 7.326, 23.844], [8.562, 0.325, 23.842], [4.475, 7.454, 20.139], [8.502, 9.168, 19.831], [4.68, 0.328, 22.367], [7.546, 2.512, 16.423], [5.791, 9.077, 22.079], [9.777, 0.314, 20.248], [8.512, 5.578, 21.884], [10.056, 5.883, 18.309], [6.322, 4.308, 16.643], [7.529, 0.47, 16.653], [0.447, 0.354, 18.593], [5.961, 0.852, 12.755], [0.868, 8.588, 14.262], [10.45, 0.1, 14.053], [3.204, 0.035, 16.341], [9.108, 2.843, 11.669], [4.526, 5.581, 18.257], [9.238, 8.516, 15.322], [8.396, 3.831, 17.989], [6.841, 5.933, 14.053], [5.672, 7.194, 16.292], [0.738, 2.152, 14.22], [0.292, 3.739, 17.945], [8.028, 7.738, 13.729], [2.699, 9.142, 15.299], [9.118, 2.07, 15.267], [0.885, 7.184, 15.926], [9.974, 8.98, 18.481], [9.092, 10.461, 15.504], [5.677, 5.566, 15.43], [4.44, 9.182, 18.042], [3.946, 5.076, 15.018]]}, "structure_after_r2SCAN": {"cell_angstrom": [10.5, 10.5, 29.0], "elements": "Si Si O O Si O Si O O O O O Si O O O Si O O O O Si O O Si O O O O O Si O O O O O O Si O O Si O O O Si O O O O O O Si O Si O O O Si O Si Si O Si Si Si Si Si O Si O Si O O O O Hf O Hf O O Hf O O Hf Hf Hf O Hf Hf O Hf O O O O O O O O Hf Hf O O O Hf Hf O Hf O O O O O Hf O O Hf Hf O O O Hf O O O O O Hf O O O Hf Hf O O O O Hf Hf Hf O O O O O O Nb O Gd O Nb O O O O O O Gd Gd Gd O O O O Nb Nb O O", "tags": "111011001010100101001111001110011000111011100111001000000111101000000110222122221111121121111222212122212212221121122211112111211122212211212121111111111111111111111111", "positions_angstrom": [[7.339, 10.248, 12.436], [10.541, 6.945, 11.285], [9.651, 7.314, 9.928], [8.092, 8.083, 7.57], [0.158, 2.647, 8.856], [10.01, 7.793, 12.56], [3.524, 4.917, 7.595], [3.116, 3.634, 6.651], [3.456, 0.56, 10.75], [4.098, 6.416, 5.104], [5.795, 4.605, 9.816], [0.769, 2.7, 5.674], [3.328, 1.863, 11.77], [2.774, 8.664, 6.074], [2.64, 6.227, 7.236], [7.637, 1.849, 9.549], [5.498, 5.743, 5.736], [10.497, 3.95, 9.804], [1.29, 6.825, 5.148], [4.812, 10.078, 5.668], [5.385, 9.512, 9.894], [2.997, 6.802, 11.908], [1.652, 7.187, 11.029], [3.76, 5.453, 11.489], [6.309, 0.128, 5.862], [5.06, 5.32, 7.242], [6.397, 2.576, 14.664], [2.437, 6.716, 13.429], [3.299, 4.56, 9.124], [6.863, 2.955, 7.305], [2.055, 2.389, 6.631], [5.111, 1.592, 9.009], [4.058, 1.784, 13.243], [10.346, 6.828, 7.489], [1.585, 2.335, 8.189], [8.13, 5.674, 8.583], [4.214, 2.989, 11.048], [8.831, 1.501, 10.587], [8.461, 0.139, 11.347], [6.619, 6.899, 5.68], [9.518, 4.246, 11.068], [10.159, 1.336, 9.669], [4.183, 7.915, 11.613], [3.594, 10.123, 8.103], [2.75, 7.057, 5.843], [7.938, 9.88, 13.863], [6.41, 7.044, 10.208], [6.68, 8.767, 12.065], [6.418, 1.572, 5.103], [9.166, 7.465, 5.248], [8.068, 4.969, 10.959], [3.431, 10.082, 6.496], [10.021, 4.987, 5.737], [7.791, 7.989, 5.962], [2.642, 0.963, 6.132], [6.151, 4.342, 5.128], [6.517, 0.387, 7.447], [5.494, 1.444, 13.929], [1.807, 2.217, 12.072], [4.349, 0.207, 9.435], [4.288, 4.409, 10.386], [9.66, 3.036, 7.658], [7.069, 5.58, 9.853], [9.029, 7.041, 8.409], [10.364, 6.546, 5.878], [6.956, 3.012, 5.672], [6.589, 1.735, 8.332], [8.534, 3.008, 5.275], [9.867, 3.431, 6.083], [10.38, 5.381, 11.838], [5.602, 8.274, 10.905], [7.341, 9.453, 5.409], [6.698, 7.165, 23.551], [9.09, 8.914, 21.544], [3.89, 0.164, 23.499], [6.519, 4.105, 18.548], [6.368, 1.915, 21.74], [10.507, 0.161, 22.03], [6.697, 0.166, 23.552], [3.84, 8.916, 21.542], [1.151, 7.253, 17.822], [6.946, 2.11, 18.146], [2.538, 3.71, 19.265], [3.582, 1.874, 19.321], [2.396, 5.58, 15.325], [7.841, 8.914, 23.129], [2.486, 7.214, 19.385], [8.792, 2.1, 19.46], [5.256, 7.165, 22.025], [0.529, -0.097, 16.284], [3.677, 8.982, 19.402], [1.305, 3.991, 15.352], [2.596, 1.113, 15.3], [6.368, 5.414, 21.739], [3.84, 1.916, 21.542], [1.448, 0.162, 23.555], [3.84, 5.418, 21.543], [10.061, 1.555, 17.938], [9.138, 3.666, 23.504], [9.189, 5.284, 19.454], [2.593, 5.412, 23.13], [6.697, 3.666, 23.553], [1.118, 8.914, 21.742], [2.107, 1.701, 17.861], [7.842, 5.414, 23.13], [2.593, 1.913, 23.13], [2.449, 9.281, 17.679], [7.842, 1.914, 23.13], [1.448, 3.663, 23.558], [3.888, 3.665, 23.498], [4.57, 1.115, 17.674], [7.475, 5.975, 18.666], [9.089, 1.916, 21.545], [6.085, 7.271, 17.953], [2.465, 0.154, 19.765], [3.889, 7.165, 23.501], [10.505, 7.162, 22.03], [5.256, 3.666, 22.026], [2.565, 5.611, 17.341], [10.324, 3.591, 19.906], [7.448, 8.69, 18.314], [3.55, 5.397, 19.292], [1.117, 5.413, 21.743], [5.086, 0.086, 19.894], [5.251, 0.265, 15.029], [9.918, 7.174, 19.966], [1.117, 1.913, 21.745], [6.379, 0.097, 18.216], [4.984, 3.594, 19.798], [7.748, 3.765, 20.057], [1.449, 7.163, 23.554], [2.594, 8.912, 23.129], [10.505, 3.662, 22.031], [7.84, 0.268, 19.61], [9.138, 7.165, 23.504], [9.139, 0.163, 23.502], [5.046, 7.316, 19.792], [9.016, 9.014, 19.514], [5.257, 0.166, 22.027], [7.876, 2.456, 16.23], [6.368, 8.916, 21.739], [10.322, 0.123, 19.948], [9.089, 5.417, 21.545], [10.515, 5.673, 17.986], [6.806, 4.224, 16.468], [7.796, 0.407, 16.486], [0.977, 0.191, 18.292], [6.268, 0.915, 12.567], [1.158, 8.574, 14.189], [10.598, 0.044, 13.776], [3.645, -0.134, 16.078], [9.14, 2.745, 11.636], [5.041, 5.463, 17.942], [9.474, 8.446, 15.264], [8.838, 3.651, 17.745], [7.14, 5.607, 13.644], [6.374, 6.984, 15.878], [1.02, 2.087, 14.087], [0.801, 3.568, 17.669], [8.131, 7.626, 13.8], [3.189, 8.921, 15.041], [9.411, 2.024, 15.09], [1.204, 7.129, 15.819], [10.426, 8.865, 18.125], [9.403, 10.386, 15.328], [6.06, 5.276, 15.089], [4.977, 9.009, 17.704], [4.24, 5.05, 14.774]]}, "run_times": ["melt and quench of 2 cells with the learned potential PET-MAD, 64 runs (168 atoms): 2,176 to 6,065 s each on 4 vCPUs (AMD EPYC, Intel Xeon).", "r²SCAN relaxation in VASP, 128 runs (168 atoms): 936 to 8,833 s each on 16 vCPUs (AMD EPYC, Intel Xeon).", "HSE06 single point in VASP, 4 runs (168 atoms): 1,689 to 2,091 s each on 16 vCPUs (AMD EPYC)."]}